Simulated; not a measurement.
{"formula": "V4Ir5Zn", "space_group": "P4/mmm", "property": "Mössbauer parameters", "of": {"nucleus": "193Ir"}, "method": {"name": "r²SCAN", "program": "dft", "known_error": "These runs use the DFT code's usual PAW data, as the ground state did."}, "notes": ["The hyperfine field rests on the calculated magnetic order, leaves out its orbital and dipolar parts, which can be as large, and isn't given as a value. It has hardly been tested at this nucleus, and may be several times off.", "Spin–orbit coupling is left out, which can move the gradients at and beside Ir. In our tests it moved some heavy elements' by next to nothing, and Bi's in Bi₂Se₃ by over half.", "The gradients are those of the magnetic state, whose order, uneven filling of the orbitals or slight distortion can give a site a gradient or an asymmetry that the structure's symmetry forbids.", "A range runs over a site's atoms, which the magnetic state makes differ.", "The remaining notes are on the crystal's structure and ground state.", "r²SCAN can give a metal moments that are too large, or that the real one lacks, and can choose the wrong order."], "caution": "Some of these results are doubtful; see the notes after them.", "values": {"sites": {"Ir1": {"isomer_shift_mm_per_s": {"from": 1.24, "to": 1.3}, "quadrupole_splitting_mm_per_s": {"from": 0.88, "to": 1.15}, "Vzz_1e21_V_per_m2": {"from": 5.69, "to": 7.45}, "asymmetry": {"from": 0.05, "to": 0.22}, "Vzz_axis": "along c", "contact_hyperfine_field_T": null}, "Ir2": {"isomer_shift_mm_per_s": {"from": 1.18, "to": 1.28}, "quadrupole_splitting_mm_per_s": {"from": 1.56, "to": 1.98}, "Vzz_1e21_V_per_m2": {"from": 10.1, "to": 12.8}, "asymmetry": {"from": 0.03, "to": 0.13}, "Vzz_axis": "along c", "contact_hyperfine_field_T": null}, "Ir3": {"isomer_shift_mm_per_s": 0.74, "quadrupole_splitting_mm_per_s": {"from": 2.65, "to": 3.01}, "Vzz_1e21_V_per_m2": {"from": 17.1, "to": 19.5}, "asymmetry": {"from": 0.05, "to": 0.21}, "Vzz_axis": "along c", "contact_hyperfine_field_T": null}}, "mean_isomer_shift_mm_per_s": 1.04}, "structure": {"cell": {"a": 2.785, "c": 17.723}, "sites": [["V", "2g", 0, 0, 0.101], ["V", "2g", 0, 0, 0.3045], ["Ir", "1c", 0.5, 0.5, 0], ["Ir", "2h", 0.5, 0.5, 0.2007], ["Ir", "2h", 0.5, 0.5, 0.3978], ["Zn", "1b", 0, 0, 0.5]], "relaxed_in": "r²SCAN", "starting_structure": "a calculated one from the Alexandria database"}, "ground_state": {"method": "r²SCAN", "program": "dft", "energy_above_hull_meV_per_atom": 30, "magnetic_order": "antiferromagnetic", "kind_of_order_is_decided_in_this_method": false}, "notes_on_the_results": {"notes": ["The parameters are for atoms at rest. Velocities are for the γ ray of 73 keV. The splitting has the sign of eQVzz, for the ground level's tabulated quadrupole moment Q of +751 mb (Stone, IAEA, INDC(NDS)-0833, 2021). A site's number counts its element's sites in the structure's order.", "At Ir1, a coarser mesh of k-points changes the quadrupole splitting by 0.11 mm/s.", "At Ir1 the calculation gives a contact hyperfine field of size 0.0 to 33.6 T.", "At Ir2 the calculation gives a contact hyperfine field of size 0.0 to 34.7 T.", "At Ir3 the calculation gives a contact hyperfine field of size 0.0 to 25.1 T.", "By Löwdin's projections in the DFT code, Ir1's d orbitals hold 7.95 electrons, and dxy + dx²−y² − (dxz + dyz)/2 − dz² is −0.05, with z along the axis of Vzz; Ir2's d orbitals hold 7.96 electrons, and dxy + dx²−y² − (dxz + dyz)/2 − dz² is −0.07, with z along the axis of Vzz; Ir3's d orbitals hold 8.12 electrons, and dxy + dx²−y² − (dxz + dyz)/2 − dz² is −0.08, with z along the axis of Vzz. These counts move charge from anions to cations, so they compare only between sites with like neighbours, and to about 0.03 electron. A positive imbalance makes Vzz more positive, but uneven p orbitals, which aren't counted, often outweigh it.", "The isomer shift is against Ir metal, from the density at the nucleus by a straight line that is fitted to the measured shifts of 7 sites. So few sites make the known error itself unsure, and five of them are complex ions, which we calculated in salts of our own choice.", "The remaining notes are on the crystal's structure and ground state.", "The magnetic order is undecided, since the lowest states are too close to rank with confidence.", "In its magnetic order, a distortion shifts atoms by up to 0.03 Å, which is averaged out in the structure that is given."]}, "run_times": {"this_property": ["r²SCAN single point with electric field gradients (40 atoms, 216 k-points, spin-polarised): 5.1 min on 16 vCPUs (Intel Xeon).", "r²SCAN single point with electric field gradients on a coarser k-mesh as a check (40 atoms, 96 k-points, spin-polarised): 4.5 min on 16 vCPUs (Intel Xeon).", "r²SCAN single point (40 atoms, 256 k-points, spin-polarised): 10 min on 16 vCPUs (AMD EPYC).", "Together these used 5.2 vCPU-hours."]}}